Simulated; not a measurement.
{"formula": "La2MgAg", "space_group": "P4/mmm", "property": "orbital make-up of the electronic states", "method": {"name": "r²SCAN, with Löwdin's projections of the states", "program": "our DFT code", "known_error": "In our tests on 61 crystals, our DFT code and VASP agreed within 0.05 eV on a centre and 1 point on a share nine times in ten, but another choice of orbitals often changes a share by 10 to 60% of itself, and typically moves a centre by 0.1 eV, or by 0.3 for an early metal's d and 0.7 for a metal's p."}, "notes": ["Our DFT code projects the states on free atoms' orbitals, made orthogonal by Löwdin's method, and our own script averages over energy, so counts and shares are approximate.", "A shell's centre is the mean energy of the middle 80% of its filled states, over all its element's atoms, and its marks are the means around their 10% and 90% points. Its count includes its share of the bonds, so a formally empty shell has one too.", "Energies are from the Fermi level, and states are counted down to −12 eV, or −17 for La 5d. A shell may have gaps between its marks, so its centre is a mean and needn't be a level. Weight in a distant band can pull a mark far out, and the centre too.", "Densities of states are of both spins, and are converged to about 5%, except beside narrow peaks and in dips. Those at the Fermi level are averaged over about 0.1 eV, so beside a steep edge they take in its tail.", "The rest of the states lies in shells that aren't named, such as most elements' outer s, or in no orbital, as between the atoms. Most metals' empty p shells aren't projected on, so their neighbours' counts and shares take in part of that weight.", "The d shell of La is wide enough to take in part of the neighbours' states, so its weight in the filled states and at the Fermi level can be too high.", "The f shell of La is empty in the free atom, so its count is mixed in from other states, and its weight in the filled states and at the Fermi level depends much on the projection."], "caution": "The crystal's structure or ground state is in some doubt; see the notes after the results.", "structure": {"cell": {"a": 3.919, "c": 7.679}, "sites": [["La", "2g", 0, 0, 0.2631], ["Mg", "1c", 0.5, 0.5, 0], ["Ag", "1d", 0.5, 0.5, 0.5]], "relaxed_in": "r²SCAN", "starting_structure": "a calculated one from the Alexandria database"}, "values": {"filled_shells": {"La 5d": {"electrons_per_atom": 2.5, "centre_eV": -1.29, "lower_mark_eV": -3.5, "upper_mark_eV": -0.2}, "La 4f": {"electrons_per_atom": 0.1, "centre_eV": -0.94, "lower_mark_eV": -4.1, "upper_mark_eV": -0.1}, "Ag 4d": {"electrons_per_atom": 9.7, "centre_eV": -4.99, "lower_mark_eV": -5.2, "upper_mark_eV": -4.8}}, "states_at_the_fermi_level_per_eV_per_atom": 0.88, "mean_states_per_eV_per_atom_in_ranges_from_the_fermi_level": {"−1.5 to 0 eV": 0.79, "−0.3 to 0 eV": 0.91, "0 to 0.3 eV": 0.98, "0 to 1.5 eV": 1.19}, "shares_at_the_fermi_level_percent": {"La 5d": 78, "La 4f": 6, "Ag 4d": 2, "the rest": 14}, "states_at_the_fermi_level_per_eV_per_atom_of_its_element": {"La 5d": 1.37, "La 4f": 0.099, "Ag 4d": 0.086}}, "ground_state": {"method": "r²SCAN", "program": "our DFT code", "energy_above_hull_meV_per_atom": 19, "magnetic_order": "none"}, "notes_on_the_results": {"notes": ["Within 1.5 eV of the Fermi level the density of states, per eV and atom and averaged over about 0.1 eV, is highest (2.02) at the upper end of that range. Within 1.5 eV of the Fermi level it is lowest (0.26) at the lower end of that range.", "The remaining notes are on the crystal's structure and ground state.", "Learned potentials relaxed some other structures of this formula and put them higher, and DFT didn't calculate them, so one may still be lower."]}, "run_times": {"this_property": ["Our DFT code, r²SCAN single point with density of states (4 atoms, 405 k-points, 2,601-point k-mesh for the density of states): 22 s on 4 vCPUs (AMD EPYC)."]}}